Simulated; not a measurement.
{"formula": "Sr2GaAlSe5", "space_group": "Cmc2_1", "property": "point defect", "of": {"defect": "Mg on Ga's site"}, "method": {"name": "r²SCAN+rVV10 supercell at one k-point, searched from several starting structures in PBEsol, corrected for its size, and set against HSE06's band edges", "program": "VASP 6.6.1, with our DFT code for the band edges and the permittivity, and pydefect 0.10.1 for the correction", "known_error": "Twenty-four acceptors' levels were 0.26 eV from measured ones on average, and mostly too deep, and localised holes were up to 0.8 eV too deep; formation energies were 0.5 eV off for Schottky and Frenkel pairs, nearly all in halides, and a like calculation of neutral oxygen vacancies was 0.8 eV off."}, "notes": ["Charges from +1 to −1 were calculated, in a supercell of 54 atoms whose images lie 11.0 Å apart. There, at one mean-value k-point, away from Γ, VASP relaxed nine defect structures with PBEsol, and then, with r²SCAN+rVV10, the best at each charge that the defect held. A relaxation stops, often at its first step in the second functional, once it is predicted to gain under 4 meV more in the first or 8 meV in the second, and that gain is counted. One that runs out of steps may have up to 50 meV left. The size correction (after Kumagai and Oba) uses a static permittivity of 12.5 to 16.3 by axis.", "Only the nearest neighbours are listed, so longer bonds may be left out.", "The remaining notes are on the crystal's structure and ground state.", "The gap in r²SCAN+rVV10 is typically 20 to 30% too narrow, by our tests."], "caution": "Some of these results are doubtful; see the notes after them.", "structure": {"cell": {"a": 3.889, "b": 18.713, "c": 12.404}, "sites": [["Sr", "4a", 0, 0.1156, 0], ["Sr", "4a", 0, 0.1231, 0.3794], ["Ga", "4a", 0, 0.4371, 0.2329], ["Al", "4a", 0, 0.2265, 0.6575], ["Se", "4a", 0, 0.0429, 0.6222], ["Se", "4a", 0, 0.2835, 0.0216], ["Se", "4a", 0, 0.3114, 0.2926], ["Se", "4a", 0, 0.3525, 0.687], ["Se", "4a", 0, 0.4956, 0.4007]], "relaxed_in": "r²SCAN+rVV10", "starting_structure": "a calculated one from the Alexandria database"}, "values": {"host_band_gap_eV": 2.27, "stable_charges": [0, -1], "further_charges_may_be_stable": true, "transition_levels": [{"charges": "0/-1", "above_valence_band_eV": 0.4, "below_conduction_band_eV": 1.87, "kind": "hole localised at the defect"}], "formation_energy_with_fermi_level_at_valence_band_top_eV": {"+1": 1.32, "0": 1.17, "-1": 1.56}, "formation_energy_with_fermi_level_in_mid_gap_eV": 0.43, "growth_for_these_energies": {"favours_the_defect": "most", "chemical_potentials_from_elements_at_0_K_eV": {"Mg": -2.88, "Ga": -1.84}, "in_equilibrium_with": ["the phases into which the crystal would decompose, in its place", "solid SrSe from the Materials Project", "solid SrGa₂Se₄ from OQMD", "solid MgSe from the Materials Project", "solid MgSe₂ from the Materials Project"]}, "unpaired_electrons": {"0": 1, "-1": 0}, "capture_of_a_carrier": {"charge_before": 0, "captures": "electron", "zero_phonon_line_eV": 1.87, "relaxation_energy_eV": 0.69, "mean_phonon_energy_meV": 25, "huang_rhys_factor": 28.1, "classical_barrier_to_nonradiative_capture_eV": 0.5, "emission_peak_if_radiative_eV": 1.18, "emission_width_at_300_K_eV": 0.46}}, "ground_state": {"method": "r²SCAN+rVV10", "program": "our DFT code", "energy_above_hull_meV_per_atom": 67, "magnetic_order": "none"}, "notes_on_the_results": {"notes": ["Aligned by the mean electrostatic potential, HSE06's valence-band top lies 0.32 eV below r²SCAN+rVV10's, and its conduction-band bottom 0.17 eV above r²SCAN+rVV10's, whose gap is 1.77 eV with the supercell's settings. Unless it is said below, a deep level stays put while those edges move, so its depth changes by that edge's shift.", "At the level (0/−1) the hole is localised on a pair of Se that were 3.45 Å apart. Its energy is taken from the orbital that it empties, in the distorted cell with that orbital filled, since r²SCAN would spread it out, and moves with the valence-band top from r²SCAN to HSE06. It isn't known whether the defect can turn positive, since no starting structure put a second hole into the first one's distortion.", "At a charge of −1, it has 4 Se at 2.46 to 2.59 Å, where Ga had 4 Se at 2.35 to 2.46 Å. At a charge of 0 the defect has the localised hole. It is shared by two Se, which close from 3.45 to 3.10 Å and hold 39% and 36% of its orbital.", "At a charge of +1 it or the atoms near it can rearrange, but the best such structure that was found misses being stable by 0.15 eV where it comes nearest: it has 4 Se at 2.44 to 2.59 Å, where Ga had 4 Se at 2.35 to 2.46 Å, and lies 0.5 Å off the site, and one Se atom has moved 0.9 Å off its site, and two Se have formed a bond of 2.47 Å.", "These energies put the crystal 67 meV per atom above its competing phases of other formulas, so it is taken as level with them, which narrows the chemical potentials' range or fixes them.", "At a charge of 0 the defect can capture an electron from the conduction-band bottom, which frees 1.87 eV. The atoms then move, by 4.4 amu^½ Å in mass-weighted distance, and give 0.69 eV to phonons, so the emission peaks at 1.18 eV. Of that relaxation, 0.15 eV is the correction for the cell's size, mostly for the ions' polarisation beyond it. The motion and its forces are only those within the cell. By the forces that set off that motion, the phonons' mean energy is 25 meV, and so the Huang–Rhys factor is 28. That makes the band 0.31 eV wide at half its height in the cold, and 0.46 eV at 300 K. The two states' parabolas cross 0.50 eV up, which is the classical barrier to capture without light. Any error in HSE06's gap passes into these energies. Stiff modes rule the phonons' mean energy, so the Huang–Rhys factor is a lower bound. In our tests in GaN, this method's emission peaks were 0.15 to 0.9 eV too low.", "With the Fermi level less than 0.70 eV below the conduction-band bottom its energy is below zero, so it would form until it had pushed the Fermi level back. No growth is in equilibrium with so unstable a crystal. Its own atoms' chemical potentials are on average 0.07 eV higher than those that are used, and one element's may be many times that, which would shift the formation energies, but not the levels."]}, "run_times": {"this_property": ["Our DFT code, r²SCAN single point, 2 runs (18 atoms): 13 s (20 k-points) and 39 s (80 k-points) on 4 vCPUs (AMD EPYC).", "Our DFT code, r²SCAN single point with band energies (18 atoms, 20 k-points, bands at 48 k-points): 17 s on 16 vCPUs (AMD EPYC).", "Our DFT code, r²SCAN single point with band energies, 2 runs (18 atoms): 20 s (20 k-points, bands at 8 k-points) and 31 s (81 k-points, bands at 4 k-points) on 4 vCPUs (AMD EPYC).", "Our DFT code, HSE06 single point with band energies (18 atoms, 20 k-points, bands at 1 k-point): 3.3 min on 16 vCPUs (AMD EPYC).", "Our DFT code, r²SCAN DFPT Γ-point phonons, permittivity and Born charges with their ground state (18 atoms, 40 k-points, further k-points of its own for the field's response): 2.8 min on 16 vCPUs (AMD EPYC).", "pydefect, finite-size charge corrections, 15 runs: 2 to 4 s each on 4 vCPUs, summing to 40 s.", "Its runs, timed or not, include those on the perfect crystal, and any on an element, but not those behind its hull of competing phases."]}}